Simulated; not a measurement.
{"formula": "InSiTe3", "space_group": "C2/m", "property": "electronic permittivity and Born charges", "method": {"name": "HSE06 perturbation theory, with the ions held, on the structure from r²SCAN+rVV10", "program": "dft", "known_error": "In our tests of HSE06 on 19 crystals without moments, the electronic permittivity was typically 2% from the measured one, and at worst 35% too low."}, "notes": ["The indices and the reflectance, at normal incidence, hold well below the gap and above the vibrations, and the polarisability is by Clausius and Mossotti's relation. A single permittivity is a mean over directions, and the single index and the reflectance follow from the mean electronic permittivity. The principal indices are listed lowest first, and the birefringence is their spread.", "Tensors have x along a and y in the plane of a and b, and a Born tensor is that of the atom at its site's listed position, with a row for each direction of the field. An element's sites are numbered in the structure's order.", "The structure's stability wasn't tested in HSE06.", "The values leave out spin–orbit coupling.", "The remaining notes are on the crystal's structure and ground state.", "Without spin–orbit coupling, a narrow gap in r²SCAN+rVV10 of a compound of Sb, Te, Hg or Tl can be too wide as well as too narrow.", "With spin–orbit coupling a gap in r²SCAN+rVV10 is usually too narrow, so it needn't be nearer the real one than the gap without."], "caution": "Some of these results are doubtful; see the notes after them.", "values": {"electronic_permittivity": 9.66, "refractive_index": 3.11, "principal_refractive_indices": [2.623, 3.322, 3.327], "birefringence": 0.704, "reflectance_below_the_gap": 0.263, "electronic_polarisability_Å3_per_formula_unit": 28.1, "electronic_permittivity_tensor": [[11.0, 0, -0.04], [0, 11.1, 0], [-0.04, 0, 6.88]], "born_charges_e": [{"site": "In", "mean": 3.68, "tensor": [[4.49, 0, 0.01], [0, 4.49, 0], [0.03, 0, 2.04]]}, {"site": "Si", "mean": 1.53, "tensor": [[2.16, 0, 0], [0, 2.15, 0], [-0.03, 0, 0.29]]}, {"site": "Te1", "mean": -1.77, "tensor": [[-2.45, 0, -0.33], [0, -1.98, 0], [-0.15, 0, -0.86]]}, {"site": "Te2", "mean": -1.72, "tensor": [[-2.1, 0.19, 0.16], [0.21, -2.33, -0.29], [0.08, -0.13, -0.73]]}]}, "structure": {"cell": {"a": 7.067, "b": 12.245, "c": 7.675, "beta": 107.58}, "sites": [["In", "4g", 0, 0.1669, 0], ["Si", "4i", 0.4477, 0, 0.8418], ["Te", "4i", 0.2461, 0, 0.2591], ["Te", "8j", 0.2449, 0.1696, 0.7413]], "relaxed_in": "r²SCAN+rVV10", "starting_structure": "a calculated one from the Alexandria database"}, "ground_state": {"method": "r²SCAN+rVV10", "program": "dft", "energy_above_hull_meV_per_atom": 0, "magnetic_order": "none"}, "notes_on_the_results": {"notes": ["The DFT code puts the error of ε∞ from its k-points at 0.47, or 4.9% of its mean, which is within the 5% that we allow.", "Light that passes straight through the layers has indices of 3.322 and 3.327, which differ by 0.005.", "Where the gap without exact exchange is narrow or closed, as it is here, HSE06's electronic permittivity can be far off."]}, "run_times": {"this_property": ["HSE06 single point (10 atoms, 3×3×3 k-mesh): 14 s on 16 vCPUs (AMD EPYC).", "HSE06 DFPT permittivity and Born charges with their ground state (10 atoms, 3×3×3 k-mesh, 6×6×6 k-mesh for the field's response in a reduced basis, 2×2×2 k-mesh for the exact exchange in that response): 29 min on 32 vCPUs (AMD EPYC).", "Together these used 15 vCPU-hours."]}}